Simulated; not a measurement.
{"step": "cyclo[CH2CH2CH2CH2CH2CH2CH2CH2]* → cyclo[CH2CH2CH2CH2CH2CH2CH2CH]* + H*", "face": "Pt(111)", "about": "Part of a network of reactions for the thermal atomic layer deposition of Pt on itself. The slab was cut from the crystal at rev-vdW-DF2's lattice (a = 3.954 Å), and is 6.8 Å thick, with its lowest 50% of atoms held. In rev-vdW-DF2's tests of this slab with Cl, CO and an adatom, a finer k-mesh than the energies' moved an energy of adsorption by up to 0.02 eV (1.5%), a wider cell (where the site was the same) by 0.03 eV (1.7%), and more held layers by 0.04 eV (2.7%), where the percentages are of those energies' mean size.", "method": "Plane-wave PAW DFT in our DFT code. rev-vdW-DF2 made the structures and vibrations, from starts that learned potentials proposed, and r²SCAN+rVV10, optB88-vdW and RPBE are single points on those structures. optB88-vdW is close kin to rev-vdW-DF2, so their agreement shows little, and RPBE has no dispersion, so it binds large fragments too weakly. A star marks what is adsorbed. Each fragment is alone in its cell on a clean face, where a film that grows is crowded and rough. Energies are electronic, with no zero-point energy unless they say so. The slab is Pt76, with its lowest 38 atoms held, in a cell of 1.29 nm² by 25 Å, with a dipole correction. Its k-mesh is 2×2 shifted for structures and 3×3 shifted for energies, which are extrapolated from a Gaussian smearing of 0.2 eV. Each energy had a search for lower electronic states. rev-vdW-DF2's also tested for a magnet, and the other methods have spin only where it found one. Wavenumbers are with the slab held still, so by the reduced mass the stretch of a bond to one of its atoms is too low, by up to about half where that atom is much the lighter. Reactants and products are each at their lowest found, and apart, from runs that aren't among those timed here. Free molecules and solids were relaxed in rev-vdW-DF2 too, in cells and meshes of their own, and each method has one cutoff for them and the slab. Atoms count as bonded within 1.22 times the sum of their covalent radii plus 0.1 Å, and hollows of different stacking aren't told apart.", "search": "The learned potential PET-MAD began 18 scans and 40 guesses with the bonds half made, and refined the lowest, which it also tried at 24 other places. Another learned potential climbed from 32 copies of the lowest tops. DFT tried 3 of the lowest paths, and a lower one may exist. Moves between sites and conformers are taken to be faster than the step. One calculator jumped between all these structures, which is the likely cause of any warning on its trajectory's energy.", "known_errors": ["Against 15 barriers of small molecules on Ru, Rh, Ir and NiAl, derived from measurements (three are those of functionals that match molecular beams, one of them RPBE), the mean absolute error was 0.41 eV (46% of the mean size) in rev-vdW-DF2, 0.50 (55%) in r²SCAN+rVV10, 0.35 (39%) in optB88-vdW and 0.16 (18%) in RPBE. On average rev-vdW-DF2 put the 7 from the gas 0.56 eV (77%) too low, the 5 splittings on the surface 0.29 eV (31%) too low and the 3 recombinations 0.28 eV (22%) too high. In rev-vdW-DF2, 29 differences between them of over 0.2 eV (0.87 on average) were 58% off, and 86% had the right sign. So rev-vdW-DF2 missed our pass mark (0.2 eV and 25%, with differences under 50% off and 85% right in sign). RPBE met it. Trends between faces are barely tested. No measured case had a halogen, a precursor or a large ligand, or was on Mo or a silicide.", "A random 162 steps were searched again on PET-MAD alone, about three times as hard and from another seed. In rev-vdW-DF2 its top was over 0.1 eV lower (about 14% of a typical barrier) in 24, and that much higher in 11. Only 10 of the lower ones were converged saddles that lead to the products, and those were at most 0.5 eV lower.", "As a test of the program alone, VASP made r²SCAN+rVV10 single points on the same structures for 1099 steps of smaller fragments without spin. Its barriers differed from our DFT code's by a mean 0.004 eV (0.6% of their mean size), and by at most 0.03."], "outcome": "The top is a saddle that was converged on DFT's forces, with a negative curvature along its mode. DFT relaxations from its two sides gave the structures before and after it. Those could stop at 0.05 eV/Å, so either may be a shelf and no true minimum.", "top_above_the_reactants_eV": {"rev-vdW-DF2": 0.69, "r²SCAN+rVV10": 0.63, "optB88-vdW": 0.81, "RPBE": 0.95, "range": "0.32 eV, 42% of their mean size (0.18 eV without RPBE)"}, "top_above_the_free_molecule_eV": {"rev-vdW-DF2": -0.15, "r²SCAN+rVV10": -0.45, "optB88-vdW": -0.17, "RPBE": 1.41, "range": "1.86 eV, 341% of their mean size (0.30 eV without RPBE)", "signs": "differ, but only by RPBE's"}, "reaction_energy_eV": {"rev-vdW-DF2": -0.06, "r²SCAN+rVV10": -0.21, "optB88-vdW": 0.06, "RPBE": 0.1, "range": "0.31 eV, 288% of their mean size (0.27 eV without RPBE)", "signs": "differ"}, "rates": {"about": "By transition-state theory, at kT/h over the highest in free energy of the top and the two sides, with no tunnelling, diffusion or count of equivalent paths. Where two fragments meet, a constant is per site, and is to be multiplied by both coverages. The adsorbate's atoms vibrate harmonically on a rigid slab, with imaginary modes and those under 50 cm⁻¹ raised to that, which understates the entropy of what is loosely bound.", "°C": [200, 300, 400], "forward": {"rev-vdW-DF2_zero_point_change_to_the_top_eV": -0.12, "rev-vdW-DF2_prefactor_over_the_top_at_300_°C_per_s": "2.2e+12", "log10_rate_constant_per_s": {"rev-vdW-DF2": [6.2, 7.3, 8.1], "r²SCAN+rVV10": [6.8, 7.8, 8.6], "optB88-vdW": [4.9, 6.3, 7.2], "RPBE": [3.4, 5.0, 6.2], "range": [3.4, 2.8, 2.4], "range_without_RPBE": [1.9, 1.5, 1.4]}}, "backward": {"rev-vdW-DF2_zero_point_change_to_the_top_eV": 0.02, "rev-vdW-DF2_prefactor_over_the_top_at_300_°C_per_s": "1.1e+13", "log10_rate_constant_per_s": {"rev-vdW-DF2": [4.8, 6.3, 7.3], "r²SCAN+rVV10": [3.9, 5.5, 6.7], "optB88-vdW": [4.8, 6.3, 7.3], "RPBE": [3.9, 5.5, 6.7], "range": [0.9, 0.8, 0.6], "range_without_RPBE": [0.9, 0.8, 0.6]}}, "from_the_gas": {"about": "Of an ideal gas that is trapped at every collision, and then either leaves or takes this step, on 15 sites a nm².", "collisions_per_site_and_s_at_10_Pa": [7600.0, 6900.0, 6400.0], "log10_chance_per_collision": {"rev-vdW-DF2": [-1.5, -1.9, -2.1], "r²SCAN+rVV10": [0.0, -0.1, -0.2], "optB88-vdW": [-1.3, -1.7, -2.0], "RPBE": [-18.0, -15.5, -13.8], "range": [18.0, 15.4, 13.6], "range_without_RPBE": [1.5, 1.8, 1.9]}}}, "in_rev-vdW-DF2": {"apart": {"cyclo[CH2CH2CH2CH2CH2CH2CH2CH2]*": "no bond to the slab", "cyclo[CH2CH2CH2CH2CH2CH2CH2CH]*": "C to 1 Pt", "H*": "H to 3 Pt"}, "along_the_path": {"before": {"eV_against_the_top_on_the_structures_mesh": -0.72, "parting_C16–H17_Å": 1.13, "bonded": "no bond to the slab"}, "top": {"eV_against_the_top_on_the_structures_mesh": 0.0, "parting_C16–H17_Å": 1.66, "bonded": "C to 1 Pt; H to 1 Pt"}, "after": {"eV_against_the_top_on_the_structures_mesh": -0.51, "parting_C16–H17_Å": 2.71, "bonded": "C to 1 Pt; H to 3 Pt"}}, "at_the_top": {"bonds_to_the_slab_Å": {"C16–Pt(s)": [2.31], "H17–Pt(s)": [1.6]}, "own_bonds_Å": {"C1–C4": 1.53, "C4–C7": 1.54, "C7–C10": 1.54, "C10–C13": 1.53, "C13–C16": 1.53, "C16–C19": 1.52, "C1–C22": 1.52, "C19–C22": 1.54}, "bader_charge_e": 0.26, "bader_charges_e": {"C1": 0.03, "C4": 0.05, "C7": 0.04, "C10": 0.03, "C13": 0.04, "C16": -0.08, "C19": 0.04, "C22": 0.03}, "work_function_eV": {"clean": 5.95, "with_it": 4.97}, "d_band_centre_of_the_bonded_atoms_when_clean_eV": -2.18, "largest_move_of_a_slab_atom_Å": 0.21, "wavenumbers_cm-1": "820i 29 35 67 81 115 157 191 235 247 274 330 335 397 434 465 508 594 685 731 770 787 791 828 910 935 942 956 990 1028 1062 1091 1097 1105 1132 1168 1187 1217 1226 1253 1260 1284 1304 1319 1327 1329 1339 1347 1357 1379 1386 1399 1404 1431 1436 1455 2024 2652 2775 2860 2883 2896 2903 2909 2913 2931 2934 2937 2942 2947 2960 2973", "structure_Å": "C1 0.00 0.00 3.30; H2 0.68 0.09 2.42; H3 -0.71 0.83 3.16; C4 0.81 0.27 4.57; H5 1.25 1.28 4.47; H6 0.13 0.32 5.44; C7 1.95 -0.72 4.89; H8 2.58 -0.25 5.65; H9 1.54 -1.63 5.36; C10 2.82 -1.13 3.68; H11 3.88 -1.11 3.98; H12 2.75 -0.39 2.86; C13 2.55 -2.54 3.15; H14 2.63 -3.25 4.00; H15 3.36 -2.83 2.45; C16 1.22 -2.89 2.48; H17 1.27 -1.58 1.46; H18 1.28 -3.96 2.23; C19 -0.08 -2.65 3.24; H20 0.16 -2.91 4.29; H21 -0.81 -3.41 2.90; C22 -0.80 -1.30 3.20; H23 -1.59 -1.31 3.98; H24 -1.36 -1.26 2.23; Pt(s) 1.12 -2.56 0.20"}}, "notes": ["In RPBE the reactant lies above the free molecule at this structure, so that method's rates here mean little.", "No barrier was sought between the gas and its adsorbed state."], "run_times": ["a search for a fragment's poses with the learned potential PET-MAD (100 atoms): 1,056 s on 16 vCPUs (Intel Xeon).", "a search for a step's saddles with the learned potential PET-MAD (100 atoms): 1,446 s on 16 vCPUs (AMD EPYC).", "rev-vdW-DF2 search for a saddle and its ends in our DFT code, with the learned potential PET-MAD choosing the steps (100 atoms): 1,136 s on 16 vCPUs (Intel Xeon).", "rev-vdW-DF2 relaxation of a slab in our DFT code (76 atoms): 85 s on 16 vCPUs (Intel Xeon).", "rev-vdW-DF2 single point on a slab in our DFT code, with a search for lower electronic states, 3 runs (76 to 100 atoms): 26 to 723 s each on 16 vCPUs (AMD EPYC).", "r²SCAN+rVV10 single point on a slab in our DFT code, with a search for lower electronic states, 2 runs (76 to 100 atoms): 201 to 640 s each on 16 vCPUs (AMD EPYC, Intel Xeon).", "optB88-vdW single point on a slab in our DFT code, with a search for lower electronic states, 2 runs (76 to 100 atoms): 88 to 106 s each on 16 vCPUs (AMD EPYC).", "RPBE single point on a slab in our DFT code, with a search for lower electronic states, 2 runs (76 to 100 atoms): 55 to 88 s each on 16 vCPUs (AMD EPYC, Intel Xeon).", "searches for saddles and their ends with a learned potential, and not DFT (100 atoms): 14 s on one shared H100.", "rev-vdW-DF2 force constants of an adsorbate by finite differences in our DFT code, 4 runs (100 atoms): 970 to 1,869 s each on 16 vCPUs (AMD EPYC, Intel Xeon)."]}